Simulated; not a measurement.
{"series": "on hydroxylated bixbyite In₂O₃(111), with 3.4 bridging OH per nm²: HY replaces a surface OH with Y, releasing H₂O", "what_changes": "the molecule HY", "about": "These values are gathered from the members' own records, and the series may have further members that aren't given here. A pair of members is compared in the methods that have both. The methods disagree on it if two put it in opposite orders, each by more than any stated margin, and it's otherwise too close to tell if one is within that margin. Signs are counted likewise. A percentage is null where the mean size is within the margin. Agreement between methods doesn't show that they're right.", "quantities": [{"quantity": "the barrier from the lowest earlier minimum on the surface to the saddle, in eV"}, {"quantity": "the largest rise on the whole way from the reactants to the products, any desorption included, in eV"}, {"quantity": "the saddle's energy from the gas, in eV"}, {"quantity": "the adsorption energy, in eV", "methods_and_checks": ["Plane-wave PAW DFT on slabs in the DFT code, with no zero-point terms. A learned potential proposed the structures, r²SCAN+rVV10 converged them, and any other method is a single point on those. This sort of step hasn't been checked against measurements. Where 17 of our saddles' energies from the gas were set against experiments, mostly for small molecules on silicon and metals, r²SCAN+rVV10 was off by 0.38 eV on average (70% of their mean size), and too low in 16. On the same structures the error was 0.30 eV (55%) in rev-vdW-DF2, 0.28 eV (51%) in RPBE. RPBE has no dispersion term, so can put a state that dispersion binds, as it does a large adsorbed molecule, far too high. The methods' agreement is therefore also counted without it."], "members": [{"member": "AcOH", "note": "Its own record lists a doubt.", "r²SCAN+rVV10": -1.24, "HSE06-D3(BJ)": -1.19, "rev-vdW-DF2": -1.04, "RPBE": -0.33, "ωB97M-V": -1.14}, {"member": "EtOH", "note": "Its own record lists a doubt.", "r²SCAN+rVV10": -1.3, "HSE06-D3(BJ)": -1.26, "rev-vdW-DF2": -1.1, "RPBE": -0.36, "ωB97M-V": -1.24}, {"member": "EtSH", "note": "Its own record lists a doubt. Its path starts with one bond already parted, for which no saddle was located. Its barrier is out of a deeper well, in which a bond has already changed.", "r²SCAN+rVV10": -0.88, "HSE06-D3(BJ)": -0.92, "rev-vdW-DF2": -0.72, "RPBE": 0.14, "ωB97M-V": -0.84}, {"member": "HCOOH", "note": "Its own record lists a doubt. ", "r²SCAN+rVV10": -0.95, "HSE06-D3(BJ)": -0.9, "rev-vdW-DF2": -0.8, "RPBE": -0.27, "ωB97M-V": -0.87}, {"member": "H₂O₂", "note": "Its own record lists a doubt.", "r²SCAN+rVV10": -1.52, "HSE06-D3(BJ)": -1.41, "rev-vdW-DF2": -1.32, "RPBE": -0.68, "ωB97M-V": -1.39}, {"member": "H₂S", "note": "Its own record lists a doubt. Its barrier is out of a deeper well, in which a bond has already changed.", "r²SCAN+rVV10": -0.61, "HSE06-D3(BJ)": -0.63, "rev-vdW-DF2": -0.52, "RPBE": -0.04, "ωB97M-V": -0.56}, {"member": "MeOH", "note": "Its own record lists a doubt.", "r²SCAN+rVV10": -1.21, "HSE06-D3(BJ)": -1.15, "rev-vdW-DF2": -1.04, "RPBE": -0.43, "ωB97M-V": -1.14}, {"member": "NH₃", "note": "Its own record lists a doubt.", "r²SCAN+rVV10": -1.12, "HSE06-D3(BJ)": -1.1, "rev-vdW-DF2": -0.99, "RPBE": -0.51, "ωB97M-V": -1.07}, {"member": "N₂H₄", "note": "Its own record lists a doubt.", "r²SCAN+rVV10": -1.46, "HSE06-D3(BJ)": -1.35, "rev-vdW-DF2": -1.27, "RPBE": -0.52, "ωB97M-V": -1.38}, {"member": "aniline", "note": "Its own record lists a doubt. In its adsorbed state a bond of the surface's own has already changed. Its largest rise ends at a product far above its lowest.", "r²SCAN+rVV10": -1.66, "HSE06-D3(BJ)": -1.78, "rev-vdW-DF2": -1.3, "RPBE": 0.22}, {"member": "phenol", "note": "Its own record lists a doubt.", "r²SCAN+rVV10": -1.58, "HSE06-D3(BJ)": -1.59, "rev-vdW-DF2": -1.24, "RPBE": 0.14, "ωB97M-V": -1.56}, {"member": "tBuOH", "note": "Its own record lists a doubt.", "r²SCAN+rVV10": -1.36, "HSE06-D3(BJ)": -1.34, "rev-vdW-DF2": -1.14, "RPBE": -0.18, "ωB97M-V": -1.33}], "agreement": {"margin": 0.03, "all methods but RPBE": {"on_each_member's_sign": {"agree": 12, "disagree": 0}, "on_each_pair's_order": {"agree": 58, "disagree": 1, "too_close_to_tell": 7}}, "all methods": {"on_each_member's_sign": {"agree": 9, "disagree": 3}, "on_each_pair's_order": {"agree": 29, "disagree": 31, "too_close_to_tell": 6}}, "HSE06-D3(BJ) against r²SCAN+rVV10": {"on_each_member's_sign": {"agree": 12, "disagree": 0}, "on_each_pair's_order": {"agree": 63, "disagree": 0, "too_close_to_tell": 3}, "mean_difference": 0.0225, "mean_absolute_difference_as_percent_of_the_mean_size": 4.4, "mean_absolute_difference_in_changes_between_members_as_percent_of_their_mean_size": 20.2}, "rev-vdW-DF2 against r²SCAN+rVV10": {"on_each_member's_sign": {"agree": 12, "disagree": 0}, "on_each_pair's_order": {"agree": 61, "disagree": 1, "too_close_to_tell": 4}, "mean_difference": 0.201, "mean_absolute_difference_as_percent_of_the_mean_size": 16.2, "mean_absolute_difference_in_changes_between_members_as_percent_of_their_mean_size": 23.5}, "ωB97M-V against r²SCAN+rVV10": {"on_each_member's_sign": {"agree": 11, "disagree": 0}, "on_each_pair's_order": {"agree": 52, "disagree": 0, "too_close_to_tell": 3}, "mean_difference": 0.0645, "mean_absolute_difference_as_percent_of_the_mean_size": 5.4, "mean_absolute_difference_in_changes_between_members_as_percent_of_their_mean_size": 10.8}, "RPBE against r²SCAN+rVV10": {"on_each_member's_sign": {"agree": 9, "disagree": 3}, "on_each_pair's_order": {"agree": 32, "disagree": 30, "too_close_to_tell": 4}, "mean_difference": 1.01, "mean_absolute_difference_as_percent_of_the_mean_size": 81.1, "mean_absolute_difference_in_changes_between_members_as_percent_of_their_mean_size": 122.4}}}, {"quantity": "the reaction energy, in eV", "methods_and_checks": ["Plane-wave PAW DFT on slabs in the DFT code, with no zero-point terms. A learned potential proposed the structures, r²SCAN+rVV10 converged them, and any other method is a single point on those. This sort of step hasn't been checked against measurements. Where 17 of our saddles' energies from the gas were set against experiments, mostly for small molecules on silicon and metals, r²SCAN+rVV10 was off by 0.38 eV on average (70% of their mean size), and too low in 16. On the same structures the error was 0.30 eV (55%) in rev-vdW-DF2, 0.28 eV (51%) in RPBE. RPBE has no dispersion term, so can put a state that dispersion binds, as it does a large adsorbed molecule, far too high. The methods' agreement is therefore also counted without it."], "members": [{"member": "AcOH", "note": "Its own record lists a doubt.", "r²SCAN+rVV10": -0.94, "HSE06-D3(BJ)": -1.01, "rev-vdW-DF2": -0.75, "RPBE": -0.43, "ωB97M-V": -0.97}, {"member": "CF₃COOH", "note": "Its own record lists a doubt.", "r²SCAN+rVV10": -1.2, "HSE06-D3(BJ)": -1.21, "rev-vdW-DF2": -0.93, "RPBE": -0.44, "ωB97M-V": -1.22}, {"member": "EtOH", "note": "Its own record lists a doubt.", "r²SCAN+rVV10": -0.15, "HSE06-D3(BJ)": -0.19, "rev-vdW-DF2": -0.11, "RPBE": 0.22, "ωB97M-V": -0.15}, {"member": "EtSH", "note": "Its own record lists a doubt. Its barrier is out of a deeper well, in which a bond has already changed.", "r²SCAN+rVV10": -0.68, "HSE06-D3(BJ)": -0.91, "rev-vdW-DF2": -0.65, "RPBE": -0.29, "ωB97M-V": -0.67}, {"member": "HCOOH", "note": "Its own record lists a doubt. ", "r²SCAN+rVV10": -0.97, "HSE06-D3(BJ)": -1.03, "rev-vdW-DF2": -0.78, "RPBE": -0.51, "ωB97M-V": -0.98}, {"member": "H₂O₂", "note": "Its own record lists a doubt.", "r²SCAN+rVV10": -0.41, "HSE06-D3(BJ)": -0.32, "rev-vdW-DF2": -0.33, "RPBE": -0.1, "ωB97M-V": -0.37}, {"member": "H₂S", "note": "Its own record lists a doubt. Its barrier is out of a deeper well, in which a bond has already changed.", "r²SCAN+rVV10": -0.6, "HSE06-D3(BJ)": -0.8, "rev-vdW-DF2": -0.57, "RPBE": -0.45, "ωB97M-V": -0.58}, {"member": "MeOH", "note": "Its own record lists a doubt.", "r²SCAN+rVV10": -0.05, "HSE06-D3(BJ)": -0.07, "rev-vdW-DF2": -0.02, "RPBE": 0.18, "ωB97M-V": -0.06}, {"member": "MeSO₃H", "note": "Its own record lists a doubt.", "r²SCAN+rVV10": -1.82, "HSE06-D3(BJ)": -1.93, "rev-vdW-DF2": -1.45, "RPBE": -0.82, "ωB97M-V": -1.91}, {"member": "NH₃", "note": "Its own record lists a doubt.", "r²SCAN+rVV10": 0.31, "HSE06-D3(BJ)": 0.22, "rev-vdW-DF2": 0.26, "RPBE": 0.31, "ωB97M-V": 0.29}, {"member": "N₂H₄", "note": "Its own record lists a doubt.", "r²SCAN+rVV10": -0.32, "HSE06-D3(BJ)": -0.35, "rev-vdW-DF2": -0.29, "RPBE": 0.04, "ωB97M-V": -0.31}, {"member": "aniline", "note": "Its own record lists a doubt. In RPBE another of its products lies lower. Its largest rise ends at a product far above its lowest.", "r²SCAN+rVV10": -0.31, "HSE06-D3(BJ)": -0.47, "rev-vdW-DF2": -0.08, "RPBE": 0.96}, {"member": "phenol", "note": "Its own record lists a doubt. In RPBE another of its products lies lower.", "r²SCAN+rVV10": -0.78, "HSE06-D3(BJ)": -0.91, "rev-vdW-DF2": -0.51, "RPBE": 0.47, "ωB97M-V": -0.8}, {"member": "tBuOH", "note": "Its own record lists a doubt.", "r²SCAN+rVV10": -0.34, "HSE06-D3(BJ)": -0.4, "rev-vdW-DF2": -0.28, "RPBE": 0.29, "ωB97M-V": -0.37}], "agreement": {"margin": 0.03, "all methods but RPBE": {"on_each_member's_sign": {"agree": 13, "disagree": 0, "too_close_to_tell": 1}, "on_each_pair's_order": {"agree": 81, "disagree": 6, "too_close_to_tell": 4}}, "all methods": {"on_each_member's_sign": {"agree": 8, "disagree": 6}, "on_each_pair's_order": {"agree": 64, "disagree": 21, "too_close_to_tell": 6}}, "HSE06-D3(BJ) against r²SCAN+rVV10": {"on_each_member's_sign": {"agree": 14, "disagree": 0}, "on_each_pair's_order": {"agree": 83, "disagree": 2, "too_close_to_tell": 6}, "mean_difference": -0.08, "mean_absolute_difference_as_percent_of_the_mean_size": 14.6, "mean_absolute_difference_in_changes_between_members_as_percent_of_their_mean_size": 15.6}, "rev-vdW-DF2 against r²SCAN+rVV10": {"on_each_member's_sign": {"agree": 13, "disagree": 0, "too_close_to_tell": 1}, "on_each_pair's_order": {"agree": 84, "disagree": 2, "too_close_to_tell": 5}, "mean_difference": 0.126, "mean_absolute_difference_as_percent_of_the_mean_size": 21.1, "mean_absolute_difference_in_changes_between_members_as_percent_of_their_mean_size": 23.2}, "ωB97M-V against r²SCAN+rVV10": {"on_each_member's_sign": {"agree": 13, "disagree": 0}, "on_each_pair's_order": {"agree": 75, "disagree": 0, "too_close_to_tell": 3}, "mean_difference": -0.0115, "mean_absolute_difference_as_percent_of_the_mean_size": 3.6, "mean_absolute_difference_in_changes_between_members_as_percent_of_their_mean_size": 5.4}, "RPBE against r²SCAN+rVV10": {"on_each_member's_sign": {"agree": 8, "disagree": 6}, "on_each_pair's_order": {"agree": 67, "disagree": 16, "too_close_to_tell": 8}, "mean_difference": 0.549, "mean_absolute_difference_as_percent_of_the_mean_size": 86.6, "mean_absolute_difference_in_changes_between_members_as_percent_of_their_mean_size": 72.8}}}]}